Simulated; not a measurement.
{"formula": "Cu2O", "space_group": "Pn-3m", "property": "a dopant's or impurity's charge states, levels and formation energy", "of": {"defect": "Pb on Cu's site"}, "series": ["Guests on Cu's site in Cu2O (Pn-3m)", "Pb on Cu's site in different crystals"], "results": {"r²SCAN": {"method": {"name": "r²SCAN supercell at one k-point, searched from several starting structures in PBEsol, corrected for its size, and set against HSE06's band edges, with the energies of the states that are stable or nearly so from a larger supercell of 120 atoms", "program": "VASP 6.6.1 for the supercells and the alignment of the band edges, and our DFT code for the host's permittivities, gap in HSE06 and competing phases, with our own scripts for the search, the relaxations and the size correction", "known_error": "As it's run here, against 16 measured levels of s and p elements on a site (12 in Si or Ge), this method was 0.09 eV off on average, or 7% of the gap (34% at worst), where guessing mid-gap is 31% off. That passed our mark. It gave no value for 2 more. The tests of the method as it's run here weren't blind: the calculation, and our rules for which values count, were refined after results on those cases had been seen, though nothing was fitted to them. Formation energies were checked only for 8 interstitial 3d metals in Si, and were 0.43 eV (16%) from measured ones on average, and mostly too low.", "formation_energies": "They are VASP's, all lowered by 0.04 eV, which is our DFT code's difference from it on single points at a charge of +1, each with its own elements. That is because VASP's PAW files here are lighter."}, "values": {"host_band_gap_in_HSE06_eV": 2.03, "stable_charges": [1, 0, -1], "transition_levels": [{"charges": "+1/0", "above_valence_band_eV": null, "below_conduction_band_eV": null}, {"charges": "0/-1", "above_valence_band_eV": null, "below_conduction_band_eV": null}], "formation_energy_with_fermi_level_at_valence_band_top_eV": {"+1": 0.36, "0": null, "-1": 3.87}, "formation_energy_with_fermi_level_in_mid_gap_eV": 1.38, "growth_for_these_energies": {"favours_the_defect": "most", "chemical_potentials_from_elements_at_0_K_eV": {"Pb": -0.92, "Cu": 0.0}, "in_equilibrium_with": ["the phases into which the crystal would decompose, in its place", "solid CuO from the Materials Project", "solid PbO from the Materials Project"]}, "unpaired_electrons": {"+1": 0, "0": 1, "-1": 2}}, "bader_charges": {"method": "Bader's partition of r²SCAN's density in our DFT code, on VASP's structures and spins, in units of e. They are usually much smaller than formal charges.", "by_the_cell's_charge": {"+1": {"guest": 0.87, "atom_that_it_replaces": 0.57, "nearest_neighbours": [{"element": "O", "count": 2, "mean_charge": -1.16, "in_the_perfect_crystal": -1.15}]}, "0": {"guest": 0.63, "atom_that_it_replaces": 0.57, "nearest_neighbours": [{"element": "O", "count": 2, "mean_charge": -1.16, "in_the_perfect_crystal": -1.15}]}, "−1": {"guest": 0.34, "atom_that_it_replaces": 0.57, "nearest_neighbours": [{"element": "Cu", "count": 2, "mean_charge": 0.47, "in_the_perfect_crystal": 0.58}, {"element": "O", "count": 2, "mean_charge": -1.15, "in_the_perfect_crystal": -1.15}]}}}, "second_code": {"method": "Our DFT code repeated the stable states in r²SCAN as single points on VASP's structures and spins, with its own PAW files and its own energies of the elements. It then searched each for a lower electronic state, with the spin free and the atoms held. The structures, the band edges, any change in a larger supercell and any hydrogen-like estimate are taken from the first calculation, so those aren't checked.", "formation_energy_from_the_elements_in_mid_gap": {"VASP_eV": 0.5, "dft_eV": 0.45, "difference_as_percent": -8.8}, "search_by_charge": {"+1": "It found no state more than 0.05 eV lower.", "0": "It found no state more than 0.05 eV lower.", "−1": "It found no state more than 0.05 eV lower."}}}, "HSE06": {"method": {"name": "HSE06 supercell at one k-point, with the atoms relaxed from where r²SCAN left them after a search in PBEsol, and corrected for its size, with r²SCAN's changes of energy in a larger supercell of 120 atoms", "program": "Our DFT code, after the semilocal runs in VASP 6.6.1, with our own scripts for the search, the relaxations and the size correction", "known_error": "As it's run here, against 18 measured levels of s and p elements on a site (13 in Si or Ge), this method was 0.08 eV off on average, or 9% of the gap (36% at worst), and mostly too high, where guessing mid-gap is 32% off. That passed our mark. The tests of the method as it's run here weren't blind: the calculation, and our rules for which values count, were refined after results on those cases had been seen, though nothing was fitted to them."}, "values": {"host_band_gap_eV": 2.03, "stable_charges": [1, 0], "transition_levels": [{"charges": "+1/0", "above_valence_band_eV": 1.35, "below_conduction_band_eV": 0.68}], "capture_of_a_carrier": {"charge_before": 0, "captures": "hole", "zero_phonon_line_eV": 1.35, "relaxation_energy_eV": 0.14, "mean_phonon_energy_meV": 50, "huang_rhys_factor": null, "classical_barrier_to_nonradiative_capture_eV": 2.68, "emission_peak_if_radiative_eV": 1.21, "emission_width_at_300_K_eV": 0.23}}}, "DD-RSH-CAM": {"method": {"name": "DD-RSH-CAM supercell at one k-point, with the atoms relaxed from where r²SCAN left them after a search in PBEsol, and corrected for its size, with r²SCAN's changes of energy in a larger supercell of 120 atoms", "program": "Our DFT code, after the semilocal runs in VASP 6.6.1, with our own scripts for the search, the relaxations and the size correction", "known_error": "As it's run here, against 16 measured levels of s and p elements on a site (13 in Si or Ge), this method was 0.10 eV off on average, or 10% of the gap (42% at worst), and mostly too high, where guessing mid-gap is 31% off. That passed our mark. It gave no value for 2 more. The tests of the method as it's run here weren't blind: the calculation, and our rules for which values count, were refined after results on those cases had been seen, though nothing was fitted to them."}, "values": {"host_band_gap_eV": 2.34, "stable_charges": null, "transition_levels": [{"charges": "+1/0", "above_valence_band_eV": null, "below_conduction_band_eV": null}]}}}, "agreement": "The functionals r²SCAN and HSE06 agree that this defect can turn positive (a donor level), but not on whether it can also turn negative (an acceptor level): in r²SCAN it is stable at a charge of +1, 0 and −1; in HSE06 at +1 and 0. A level counts here however deep it is, and needn't dope the crystal. The defect has no settled list of charges in DD-RSH-CAM. No level has a value in two of them. Levels that aren't settled in r²SCAN and DD-RSH-CAM are left out of this comparison, and may differ more. These results aren't independent: the hybrids start from r²SCAN's structures and spins, or from each other's, and try no other charge, and r²SCAN takes HSE06's band edges.", "formation_energy_from_the_elements_in_mid_gap": {"about": "The guest comes from its element at 0 K, and any atom that it replaces returns to its own, so no compound limits their chemical potentials. The Fermi level is in the middle of HSE06's gap, and each method has its own lowest charge there. The elements have r²SCAN's structures and magnetic orders in each method, but for weak moments and moves worth under 0.05 eV, and any change that r²SCAN found in a larger supercell is added in each. Unless it's noted otherwise, the r²SCAN and rev-vdW-DF2 values are VASP's, shifted by our DFT code's difference from it on single points in r²SCAN. The HSE06 value comes from the same code and supercells as its levels, with no dispersion forces. The rev-vdW-DF2 value comes from single points in VASP on r²SCAN's structures and spins, at each charge within 0.5 eV of the lowest in r²SCAN. HSE06's and rev-vdW-DF2's formation energies haven't been checked against measurements.", "r²SCAN": {"program": "VASP, shifted towards our DFT code", "charge": 1, "energy_eV": 0.45}, "HSE06": {"program": "our DFT code", "charge": 1, "energy_eV": 1.39, "by_charge_with_fermi_level_at_valence_band_top_eV": {"+1": 0.37, "0": 1.72}}, "rev-vdW-DF2": {"program": "VASP, shifted towards our DFT code", "charge": 1, "energy_eV": 0.62}, "agreement": {"on_the_sign": "they agree", "spread_eV": 0.94, "spread_as_percent_of_the_mean_size": 115}}, "explaining_quantities": {"about": "These are for the first supercell, and the charges that came out stable, except those whose energy is only an estimate. Each functional relaxes from the last one's structure, and stops once it's predicted to gain under 8 meV more (16 in r²SCAN, after its first step), so distances may be a few hundredths of an Å off its own minimum, or still the last one's. One k-point can split bonds that should be equal, by as much as 6% for a soft centre in a narrow gap, and so a splitting of that size doesn't show a real distortion. A guest's move off its site may be false too. Orbitals are Kohn–Sham ones at the supercell's one k-point, which misses the band edges, and count from that functional's own valence-band top with no correction for the cell's charge, so they aren't transition levels. The nearest atoms needn't all be bonded.", "host_band_edges_on_r²SCAN's_structure_with_the_mean_potentials_aligned": {"r²SCAN": {"valence_band_top_eV": 0.0, "conduction_band_bottom_eV": 0.79}, "HSE06": {"valence_band_top_eV": -0.82, "conduction_band_bottom_eV": 1.21}}, "host_static_permittivity_in_r²SCAN_principal_values": [9.2, 9.2, 9.2], "r²SCAN": {"moments_and_shares": "within VASP's atomic spheres", "nearest_atoms_of_the_replaced_atom_Å": {"O": [1.84, 1.84]}, "by_charge": {"+1": {"nearest_atoms_Å": {"O": [2.36, 2.37]}, "guest_off_its_site_Å": 0.04, "largest_move_of_a_host_atom_Å": 0.56, "the_cell's_moment_μB": 0, "highest_filled_orbital": {"eV": -0.14, "percent_on_the_guest": 0}, "lowest_empty_orbital": {"eV": 1.01, "percent_on_the_guest": 15}}, "0": {"is_settled": false, "nearest_atoms_Å": {"O": [2.4, 2.42], "Cu": [3.0]}, "guest_off_its_site_Å": 0.02, "largest_move_of_a_host_atom_Å": 0.6, "the_cell's_moment_μB": 1, "moment_on_the_guest_μB": 0.13, "highest_filled_orbital": {"eV": 0.95, "percent_on_the_guest": 15}, "lowest_empty_orbital": {"eV": 1.09, "percent_on_the_guest": 22}}, "-1": {"nearest_atoms_Å": {"O": [2.41, 2.76], "Cu": [2.63, 2.87, 2.95, 3.0]}, "guest_off_its_site_Å": 0.48, "largest_move_of_a_host_atom_Å": 1.37, "the_cell's_moment_μB": 2, "moment_on_the_guest_μB": 0.22, "highest_filled_orbital": {"eV": 0.84, "percent_on_the_guest": 14}, "lowest_empty_orbital": {"eV": 1.02, "percent_on_the_guest": 8}}}}, "HSE06": {"moments_and_shares": "Hirshfeld's and Voronoi's, in our DFT code", "nearest_atoms_of_the_replaced_atom_Å": {"O": [1.84, 1.84]}, "by_charge": {"+1": {"nearest_atoms_Å": {"O": [2.32, 2.33]}, "guest_off_its_site_Å": 0.03, "largest_move_of_a_host_atom_Å": 0.52, "the_cell's_moment_μB": 0, "highest_filled_orbital": {"eV": -0.16, "percent_on_the_guest": 0}, "lowest_empty_orbital": {"eV": 1.9, "percent_on_the_guest": 27}}, "0": {"nearest_atoms_Å": {"O": [2.4, 2.41], "Cu": [2.97, 2.98, 2.99, 2.99]}, "guest_off_its_site_Å": 0.02, "largest_move_of_a_host_atom_Å": 0.58, "the_cell's_moment_μB": 1, "moment_on_the_guest_μB": 0.28, "highest_filled_orbital": {"eV": 1.32, "percent_on_the_guest": 24}, "lowest_empty_orbital": {"eV": 1.97, "percent_on_the_guest": 26}}}}, "DD-RSH-CAM": {"moments_and_shares": "Hirshfeld's and Voronoi's, in our DFT code", "nearest_atoms_of_the_replaced_atom_Å": {"O": [1.84, 1.84]}, "by_charge": {"+1": {"is_settled": false, "nearest_atoms_Å": {"O": [2.33, 2.33]}, "guest_off_its_site_Å": 0.02, "largest_move_of_a_host_atom_Å": 0.51, "the_cell's_moment_μB": 0, "highest_filled_orbital": {"eV": -0.11, "percent_on_the_guest": 0}, "lowest_empty_orbital": {"eV": 2.33, "percent_on_the_guest": 29}}, "0": {"is_settled": false, "nearest_atoms_Å": {"O": [2.41, 2.42], "Cu": [2.95, 2.96, 2.98, 2.98, 2.99]}, "guest_off_its_site_Å": 0.02, "largest_move_of_a_host_atom_Å": 0.6, "the_cell's_moment_μB": 1, "moment_on_the_guest_μB": 0.21, "highest_filled_orbital": {"eV": 1.59, "percent_on_the_guest": 26}, "lowest_empty_orbital": {"eV": 2.67, "percent_on_the_guest": 22}}}}}, "structure": {"host": {"relaxed_in": "r²SCAN", "relaxed_by": "our DFT code", "origin_choice": 2, "cell": {"a": 4.247}, "sites": [["Cu", "4b", 0, 0, 0], ["O", "2a", 0.25, 0.25, 0.25]], "starting_structure": "a measured one from the Crystallography Open Database"}, "defect_in_r²SCAN": {"supercell_vectors_Å": [[0.0, -4.247, -8.493], [-8.493, 0.0, 4.247], [-4.247, 8.493, 0.0]], "the_16_nearest_atoms_from_the_guest_by_charge_Å": {"+1": [["O", -1.38, -1.36, -1.35], ["O", 1.33, 1.39, 1.39], ["Cu", 2.13, -2.13, -0.03], ["Cu", -0.04, 2.11, -2.16], ["Cu", 2.1, -0.02, -2.18], ["Cu", -0.02, -2.15, 2.13], ["Cu", -2.18, 2.12, 0.01], ["Cu", -2.14, -0.01, 2.18], ["Cu", 2.29, 2.32, 0.16], ["Cu", 2.29, 0.16, 2.32], ["Cu", -0.17, -2.33, -2.29], ["Cu", 0.08, 2.32, 2.31], ["Cu", -2.35, -2.31, -0.15], ["Cu", -2.36, -0.16, -2.3], ["O", 1.01, -3.15, 0.99], ["O", -1.07, 3.13, -1.04]], "0, not settled": [["O", 1.39, 1.4, 1.37], ["O", -1.4, -1.4, -1.38], ["Cu", 0.04, -2.07, 2.18], ["Cu", -0.02, 2.09, -2.16], ["Cu", 2.16, -2.11, -0.02], ["Cu", -2.13, 2.13, 0.04], ["Cu", 2.11, 0.01, -2.19], ["Cu", -2.09, 0.01, 2.21], ["Cu", -0.12, -2.29, -2.29], ["Cu", 0.13, 2.31, 2.3], ["Cu", -2.31, -0.13, -2.3], ["Cu", 2.34, 0.18, 2.32], ["Cu", -2.34, -2.32, -0.14], ["Cu", 2.36, 2.34, 0.16], ["O", 1.09, -3.12, 1.07], ["O", -3.14, 1.03, 1.1]], "-1": [["O", 1.56, 1.23, 1.35], ["Cu", 0.88, -1.89, -1.61], ["O", -1.04, -1.68, -1.93], ["Cu", -1.8, -2.21, -0.35], ["Cu", -1.91, -0.11, -2.25], ["Cu", -1.83, 0.22, 2.36], ["Cu", -1.81, 2.4, 0.24], ["Cu", 0.4, 2.29, -1.95], ["Cu", 0.47, -1.97, 2.42], ["Cu", 2.49, 0.1, -2.02], ["Cu", 2.58, -2.06, 0.2], ["Cu", 0.51, 2.26, 2.44], ["O", -2.9, 1.31, 1.28], ["Cu", 2.56, 2.35, 0.31], ["O", -0.67, 3.36, -0.86], ["O", -0.72, -0.9, 3.35]]}}}, "notes": {"on all the methods": ["Charges from +3 to −1 were calculated, in a supercell of 54 atoms whose images lie 9.5 Å apart. There, at one mean-value k-point, away from Γ, VASP relaxed 48 defect structures with PBEsol, and then, with r²SCAN, the best at each charge that the defect held. A relaxation stops, often at its first step in the second functional, once it is predicted to gain under 4 meV more in the first or 8 meV in the second (16 after its first step), and that gain is counted. One that runs out of steps may have up to 50 meV left. The size correction (after Kumagai and Oba) uses a static permittivity of 9.2. Of the structures in PBEsol, 28 began from random distortions, at charges of +1, 0 and −1. Where PBEsol left other forms near the best there, the lowest few were relaxed in r²SCAN too. Last, two in PBEsol began from the best structure of a nearby charge. That stage, with its finds carried to nearby charges, lowered the first supercell's own state by 0.57 eV at −1.", "Only the nearest neighbours are listed, so longer bonds may be left out.", "Every value leaves out spin–orbit coupling, which in r²SCAN narrows the host's gap by 0.09 eV (11%).", "The host was relaxed with its symmetry kept. On a coarser k-mesh that both codes took, VASP's gap with the supercell's PAW files differs from our DFT code's in HSE06 by +0.007 eV (+0.4%), and in DD-RSH-CAM by +0.018 eV (+0.8%).", "DD-RSH-CAM's share of exact exchange comes from the electronic permittivity in r²SCAN, and wasn't made self-consistent. Fitted to the screening in the random-phase approximation on r²SCAN's bands, its inverse range is 1.37 Å⁻¹.", "The search can still miss a lower structure. In 91 settled defects of a random sample, twelve further random starting structures at each charge that they held lowered the least energy at some Fermi level by over 0.1 eV in 11, in r²SCAN's first supercell. The median of those falls was 0.4 eV (17% of the gap), and the largest 1.9 eV. Counting unstable charges too, 27 of 424 states fell by over 0.1 eV. This record's values include no such further random structures.", "To scale any error here, 0.1 eV is 4.9% of this crystal's gap in HSE06. The tests and other runs of ours that the methods' notes cite mostly used earlier builds of the programs."], "on r²SCAN": ["Aligned by the mean electrostatic potential, HSE06's valence-band top lies 0.82 eV below r²SCAN's, and its conduction-band bottom 0.42 eV above r²SCAN's, whose gap is 0.79 eV with the supercell's settings. Unless it is said below, a deep level stays put while those edges move, so its depth changes by that edge's shift.", "With r²SCAN, VASP also relaxed the states that are stable or nearly so in a larger supercell, of 120 atoms whose images lie 12.7 Å apart, and corrected them likewise. That changed their energies by +0.01 eV at +1, −0.07 eV at 0 and −0.03 eV at −1. The results include those changes, while the structures and the relaxation that follows a capture are the first cell's. Any other charge takes the change of the nearest one that was repeated. Counting from the valence-band top, the first cell alone gave (+1/0) at 1.62 eV; (0/−1) at 1.93 eV. Not all of that is settled.", "At a charge of +1, it has 2 O at 2.37 Å, where Cu had 2 O at 1.84 Å. At a charge of 0, with one unpaired electron and 46% of the atoms' spin on one Pb and two Cu, it has 2 O at 2.41 Å, where Cu had 2 O at 1.84 Å. At a charge of −1, with two unpaired electrons and 44% of the atoms' spin on one Pb and four Cu, it has 2 O at 2.41 to 2.76 Å and 2 Cu at 2.63 to 2.87 Å, where Cu had 2 O at 1.84 Å and 1 Cu at 3.00 Å, and lies 0.5 Å off the site, and one O atom has moved 1.4 Å away from the defect's site.", "These energies put the crystal 34 meV per atom above its competing phases of other formulas, so it is taken as level with them, which narrows the chemical potentials' range or fixes them.", "At a charge of 0 the defect can capture a hole from the valence-band top, which frees 1.54 eV. Its luminescence isn't settled, since its level (+1/0) turns on whether one of its orbitals moves with a band edge, which is in doubt, so these numbers are only for information. The atoms then move, by 2.3 amu^½ Å in mass-weighted distance, and give 0.07 eV to phonons, so the emission peaks at 1.47 eV. Of that relaxation, 0.02 eV is the correction for the cell's size, mostly for the ions' polarisation beyond it. The motion and its forces are only those within the cell. They relax too little within the cell for the phonons' energy to be told from noise, but by a classical estimate the band is 0.15 eV wide at half its height at 300 K. As it came, that energy is 46 meV, for a Huang–Rhys factor of 1.6, which is only for information. The two states' parabolas cross 7.2 eV up, which is the classical barrier to capture without light. Any error in HSE06's gap passes into these energies.", "Spin–orbit coupling is left out, and could move a level in the 6p shell of Pb by half an eV or more, though hardly one in its 6s shell.", "These numbers aren't settled, and are only for information. With the Fermi level at the valence-band top, the formation energy came out at 1.91 eV at a charge of 0. Counted from the valence-band top, the runs put the level (+1/0) at 1.54 eV and the level (0/−1) at 1.96 eV.", "O₂ is taken as no richer than at 1000 K and 1 bar, and all else is at 0 K.", "The supercell's shape and volume were held, and the strain around this Pb reaches its images, so the formation energies may be too high or too low.", "The energy at a charge of 0 and the levels beside it aren't settled, since they turn on whether one of its orbitals shifts with a band edge from r²SCAN to HSE06.", "The chemical potentials rest on energies at 0 K in r²SCAN, by our DFT code, of the elements, the host and any competing phases, each relaxed within its symmetry and searched for lower magnetic states in small cells. Those phases were picked from lists of known and predicted crystals by earlier calculations and learned potentials' estimates, so one may have been missed. Unmeasured cells that seem to be only the host with a little of the guest weren't counted."], "on HSE06": ["Our DFT code then relaxed the perfect cell and three of the defect's structures in HSE06, on the same lattice. The perfect cell's atoms moved by up to 0.01 Å, which gained 0.01 eV, and the defect's structures were given the same moves beforehand. The valence-band top is the perfect cell's highest level, moved by HSE06's step from its k-point to the true top, and the gap of 2.0 eV is HSE06's by our DFT code.", "At each structure's end our DFT code searched for a lower electronic state, with the net spin free. The atoms were held in that search, so it can miss a state that is lower only once they have moved. For the states that count it found none more than 0.03 eV lower.", "With r²SCAN, VASP also relaxed the states that are stable or nearly so in a larger supercell, of 120 atoms whose images lie 12.7 Å apart, and corrected them likewise. That changed their energies by +0.01 eV at +1, −0.07 eV at 0 and −0.03 eV at −1. HSE06 wasn't run in that cell, and its energies at those charges are given the same changes. Any other charge takes the change of the nearest one that was repeated.", "As the Fermi level rises through the gap, the defect's charge goes from +1 to 0. (+1/0) lies 1.35 eV above the valence-band top and 0.68 eV below the conduction-band bottom. No negative state was found to be stable in the gap (though −1 misses by under 0.01 eV).", "Counting from the valence-band top, the study from r²SCAN's energies, in the same gap, has (+1/0) at 1.54 eV; (0/−1) at 1.96 eV. Not all of that study's levels are settled.", "At a charge of +1, it has 2 O at 2.33 Å, where Cu had 2 O at 1.84 Å. At a charge of 0, with one unpaired electron and 57% of the atoms' spin on one Pb and two Cu, it has 2 O at 2.40 Å, where Cu had 2 O at 1.84 Å.", "The defect's own relaxation in HSE06 gained 0.04 eV at +1, 0.07 eV at 0 and 0.15 eV at −1.", "At a charge of 0 the defect can capture a hole from the valence-band top, which frees 1.35 eV. The atoms then move, by 2.4 amu^½ Å in mass-weighted distance, and give 0.14 eV to phonons, so the emission peaks at 1.21 eV. Of that relaxation, 0.03 eV is the correction for the cell's size, mostly for the ions' polarisation beyond it. The motion and its forces are only those within the cell. By the forces that set off that motion, the phonons' mean energy is 50 meV. That makes the band 0.20 eV wide at half its height in the cold, and 0.23 eV at 300 K. The two states' parabolas cross 2.7 eV up, which is the classical barrier to capture without light. Any error in HSE06's gap passes into these energies. Stiff modes rule the phonons' mean energy, and far softer ones the atoms' motion, so that Huang–Rhys factor can't be trusted. This hybrid's light, as it's calculated here, wasn't checked against measurement.", "Spin–orbit coupling is left out, and could move a level in the 6p shell of Pb by half an eV or more, though hardly one in its 6s shell."], "on DD-RSH-CAM": ["Our DFT code then relaxed the perfect cell and three of the defect's structures in DD-RSH-CAM, on the same lattice. The perfect cell's atoms moved by up to 0.01 Å, which gained 0.01 eV, and the defect's structures were given the same moves beforehand. The valence-band top is the perfect cell's highest level, moved by DD-RSH-CAM's step from its k-point to the true top, and the gap of 2.3 eV is DD-RSH-CAM's by our DFT code. DD-RSH-CAM's share of exact exchange falls from 100% at short range to 12% at long range, which is the inverse of the crystal's electronic permittivity, and is half way between at 0.3 Å. In our tests DD-RSH-CAM gives Cu₂O its measured gap, but makes those of CuCl, CuBr and CuI 0.5 to 0.8 eV too wide.", "At each structure's end our DFT code searched for a lower electronic state, with the net spin held, since that search didn't finish in the perfect cell. The atoms were held in that search, so it can miss a state that is lower only once they have moved. For the states that count it found none more than 0.03 eV lower.", "With r²SCAN, VASP also relaxed the states that are stable or nearly so in a larger supercell, of 120 atoms whose images lie 12.7 Å apart, and corrected them likewise. That changed their energies by +0.01 eV at +1, −0.07 eV at 0 and −0.03 eV at −1. DD-RSH-CAM wasn't run in that cell, and its energies at those charges are given the same changes. Any other charge takes the change of the nearest one that was repeated.", "As the Fermi level rises through the gap, the defect's charge seems to go from +1 to 0. (+1/0) isn't settled, and came out 1.36 eV above the valence-band top and 0.98 eV below the conduction-band bottom. No negative state was found to be stable in the gap (though the crossing (0/−1) lies only 0.04 eV inside the conduction band).", "Counting from the valence-band top, the study from r²SCAN's energies, in HSE06's gap of 2.0 eV, has (+1/0) at 1.54 eV; (0/−1) at 1.96 eV. That puts (+1/0) 0.49 eV and (0/−1) 0.07 eV below HSE06's conduction-band bottom. Not all of that study's levels are settled.", "At a charge of +1, it has 2 O at 2.33 Å, where Cu had 2 O at 1.84 Å. At a charge of 0, with one unpaired electron, it has 2 O at 2.42 Å, where Cu had 2 O at 1.84 Å.", "The defect's own relaxation in DD-RSH-CAM gained 0.08 eV at +1, 0.12 eV at 0 and 0.31 eV at −1.", "The following capture's numbers are only for information, and aren't settled, since its level isn't. At a charge of 0 the defect can capture a hole from the valence-band top, which frees 1.36 eV. The atoms then move, by 2.2 amu^½ Å in mass-weighted distance, and give 0.20 eV to phonons, so the emission peaks at 1.16 eV. Of that relaxation, 0.03 eV is the correction for the cell's size, mostly for the ions' polarisation beyond it. The motion and its forces are only those within the cell. By the forces that set off that motion, the phonons' mean energy is 48 meV, and so the Huang–Rhys factor is 4.1. That makes the band 0.23 eV wide at half its height in the cold, and 0.27 eV at 300 K. The two states' parabolas cross 1.7 eV up, which is the classical barrier to capture without light. Any error in DD-RSH-CAM's gap passes into these energies.", "Spin–orbit coupling is left out, and could move a level in the 6p shell of Pb by half an eV or more, though hardly one in its 6s shell."]}, "run_times": ["HSE06 single point, with a search for lower states, in our DFT code, 2 runs (54 atoms): 145 to 329 s each on 8 vCPUs (AMD EPYC).", "HSE06 relaxation, with a search for lower states, in our DFT code, 5 runs (54 atoms): 165 to 2,656 s each on 8 vCPUs (AMD EPYC, Intel Xeon).", "HSE06 band edges of the host in our DFT code (6 atoms): 7 s on 16 vCPUs (AMD EPYC).", "DD-RSH-CAM single point, with a search for lower states, in our DFT code, 2 runs (54 atoms): 469 to 2,139 s each on 8 vCPUs (AMD EPYC, Intel Xeon).", "DD-RSH-CAM relaxation, with a search for lower states, in our DFT code, 5 runs (54 atoms): 234 to 10,693 s each on 8 vCPUs (AMD EPYC, Intel Xeon).", "DD-RSH-CAM band edges of the host in our DFT code (6 atoms): 8 s on 16 vCPUs (AMD EPYC).", "HSE06 single point of a reference in our DFT code, 2 runs (1 atoms): 18 to 38 s each on 8 vCPUs (AMD EPYC).", "r²SCAN single point, with a search for lower states, in our DFT code, 4 runs (54 atoms): 33 to 287 s each on 8 vCPUs (AMD EPYC, Intel Xeon).", "r²SCAN single point of a reference in our DFT code, 2 runs (1 atoms): 4 s each on 8 vCPUs (AMD EPYC)."]}